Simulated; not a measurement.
{"formula": "RbIF2", "space_group": "R-3m", "property": "effective masses", "method": {"name": "r²SCAN without spin–orbit coupling or phonons, as the bare bands' conductivity masses, averaged over each edge's carriers at 300 K", "program": "The DFT code and BoltzTraP2 26.3.1", "known_error": "We have no test on bands as narrow as its holes', whose masses depend strongly on the functional, and whose real carriers often hop as small polarons, while in our tests the electrons' masses of 12 semiconductors were 8% off HSE06's."}, "notes": ["A carrier's mass is the harmonic mean over directions.", "The distance to the next band is the least at one k-point, among the states within 0.1 eV of the edge.", "Spin–orbit coupling on its heavy atoms can change the masses markedly.", "Spin–orbit coupling splits a degenerate valence top, and can make the holes' density-of-states mass lighter.", "Coordinates of k are in the reciprocal axes of the conventional cell.", "The remaining notes are on the crystal's structure and ground state.", "The gap of a halide in r²SCAN is typically 25 to 35% too narrow, by our tests.", "With spin–orbit coupling a gap in r²SCAN is usually too narrow, so it needn't be nearer the real one than the gap without."], "structure": {"cell": {"a": 4.668, "c": 18.312}, "sites": [["Rb", "3a", 0, 0, 0], ["I", "3b", 0, 0, 0.5], ["F", "6c", 0, 0, 0.3849]], "relaxed_in": "r²SCAN", "starting_structure": "a calculated one from the Open Quantum Materials Database"}, "values": {"electron_mass_mₑ": 0.9, "electron_masses_by_direction_mₑ": {"in the ab plane": 1.2, "along c": 0.6}, "electron_density_of_states_mass_mₑ": 0.93, "effective_density_of_conduction_states_at_300_K_per_cm3": 2.3e+19, "conduction_bottom_at": "zone-boundary point k = (0, 0, 1.5)", "distance_to_the_next_conduction_band_eV": 3.08, "hole_mass_mₑ": 3.2, "hole_masses_by_direction_mₑ": {"in the ab plane": 2.3, "along c": 18}, "hole_density_of_states_mass_mₑ": 5.9, "effective_density_of_valence_states_at_300_K_per_cm3": 3.6e+20, "valence_top_at": "Γ", "distance_to_the_next_valence_band_eV": 0.0}, "ground_state": {"method": "r²SCAN", "program": "dft", "energy_above_hull_meV_per_atom": 25, "magnetic_order": "none"}, "notes_on_the_results": {"notes": ["Two bands meet at the valence top, to within 5 meV."]}, "run_times": {"this_property": ["r²SCAN single point with band energies, 5 runs (4 atoms, 108 k-points): from 7 s (bands at 58 k-points) to 11 s (bands at 320 k-points) on 4 vCPUs (Intel Xeon), summing to 43 s.", "BoltzTraP2, band interpolation and Boltzmann transport (4 atoms, 3 bands, 400 irreducible k-points): 5 s on 4 vCPUs (Intel Xeon).", "Together these used 3.2 vCPU-minutes."]}}